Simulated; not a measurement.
{"formula": "LiAuGa2S4", "space_group": "I-4", "property": "spin–orbit splittings at the band edges", "method": {"name": "r²SCAN with spin–orbit coupling", "program": "dft", "known_error": "In our tests on 11 semiconductors with no atom heavier than tellurium, r²SCAN's split-off energies were typically 5% under the measured ones (in Carrier and Wei, arXiv:cond-mat/0403409), while its gaps are usually too narrow, and its spin splittings have had only one test against measurement (Sakano et al., arXiv:1205.3005)."}, "notes": ["The bands, and so the gap, were made self-consistent with spin–orbit coupling, with no atom moved.", "Coordinates of k are in the reciprocal axes of the conventional cell.", "The remaining notes are on the crystal's structure and ground state.", "The gap in r²SCAN is typically 20 to 30% too narrow, by our tests.", "With spin–orbit coupling a gap in r²SCAN is usually too narrow, so it needn't be nearer the real one than the gap without."], "structure": {"cell": {"a": 5.608, "c": 10.437}, "sites": [["Li", "2a", 0, 0, 0], ["Au", "2c", 0, 0.5, 0.25], ["Ga", "2b", 0, 0, 0.5], ["Ga", "2d", 0, 0.5, 0.75], ["S", "8g", 0.2225, 0.2563, 0.6215]], "relaxed_in": "r²SCAN", "starting_structure": "a calculated one from the Open Quantum Materials Database"}, "values": {"r²SCAN_gap_without_the_coupling_eV": 1.84, "r²SCAN_gap_with_the_coupling_eV": 1.73, "valence_top_at": "near k = (0.31, 0.06, 1)", "conduction_bottom_at": "Γ", "valence_spin_splitting_meV": 73, "conduction_spin_splitting_meV": 0, "conduction_spin_splitting_coefficient_α_eV_Å": 0.13}, "ground_state": {"method": "r²SCAN", "program": "dft", "energy_above_hull_meV_per_atom": 46, "magnetic_order": "none"}, "notes_on_the_results": {"notes": ["Without the coupling, neither edge is a threefold level that lies clear of the other bands, so no split-off energy is given.", "Spins at the valence edge: the band's two branches lie 73 meV apart. The edge is a valley away from the k-points at which time reversal makes them meet, so it has no linear coefficient.", "Spins at the conduction edge: the band's two branches lie within 1 meV of each other. Near Γ they part by 2αk, with a linear coefficient α of 0.13 eV Å across [0 0 1] and next to nothing along it. The spins turn the opposite way to k as k goes round the point, in Dresselhaus's pattern. Their component along any one axis makes up at most 50% of their squared length, with each direction of k weighted by its splitting squared. Rashba's pattern makes up 0% of the spins' squared length, with the same weights."]}, "run_times": {"this_property": ["r²SCAN+SOC single point with band energies (8 atoms, 4×4×4 k-mesh, with a search for the band edges over many further k-points): 15 s on 16 vCPUs (Intel Xeon)."]}}